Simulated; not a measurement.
{"formula": "Dy3FeGaS7", "space_group": "P6_3", "property": "altermagnetism and spin splitting", "method": {"name": "r²SCAN", "program": "our DFT code", "known_error": "Its classing of a given order agreed with a second analysis for all 137 antiferromagnets in our tests, and r²SCAN overstated the largest splitting by 40% in the one metal that we set against photoemission (Yang et al., arXiv:2405.12575)."}, "notes": ["These values belong to the calculated collinear order, which may well not be the real one, and another order would have others.", "A mean splitting is over a k-mesh with points where symmetry allows no splitting, which in our tests made it typically 5% too low, and can hide most of a small one.", "The class leaves out the moments of the 4f electrons that are held in the core, and so holds only while those have no order of their own.", "The remaining notes are on the crystal's structure and ground state.", "Dy is calculated as trivalent, with its 4f electrons held in the core, so their moment and levels are left out. Its PAW file is pslibrary's, regenerated with an added f projector that was set by agreement with VASP.", "r²SCAN can choose the wrong magnetic order, or give one to a crystal that really has none."], "caution": "Some of these results are doubtful; see the notes after them.", "values": {"is_altermagnet_without_4f_moments": true, "largest_spin_moment_within_a_sphere_without_4f_moments_μB": 3.32, "wave_type": "d", "mean_splitting_in_the_top_1_eV_of_filled_states_eV": 0.018, "mean_splitting_in_the_bottom_1_eV_of_empty_states_eV": 0.008, "largest_splitting_in_those_filled_states_eV": 0.086, "is_clearly_below_other_sorts_of_order": false, "best_other_order_less_best_altermagnet_meV_per_magnetic_atom": 0.0}, "structure": {"cell": {"a": 9.6, "c": 6.138}, "sites": [["Dy", "6c", 0.1547, 0.3774, 0], ["Fe", "2a", 0, 0, 0.1722], ["Ga", "2b", "1/3", "2/3", 0.5747], ["S", "2b", "1/3", "2/3", 0.2091], ["S", "6c", 0.0887, 0.5684, 0.7328], ["S", "6c", 0.1031, 0.2383, 0.4124]], "relaxed_in": "r²SCAN", "starting_structure": "a measured one from the Crystallography Open Database"}, "ground_state": {"method": "r²SCAN", "program": "our DFT code", "energy_above_hull_meV_per_atom": 15, "magnetic_order_without_4f_moments": "antiferromagnetic", "kind_of_order_is_decided_in_this_method": false}, "notes_on_the_results": {"notes": ["In the calculated order, spins are opposed in all of the Fe–Fe pairs at 3.07 Å. The real crystal's pattern can be another.", "It is an altermagnet, of d-wave type. No translation or inversion takes one spin's atoms to the other's, but a twofold screw rotation does. So the two spins' bands are split, with a sign that changes across two surfaces through Γ. Of the orders that were searched, the best that isn't an altermagnet lies within 1 meV per Fe of it, which is too close to rank. That compares the best order of each sort on the structure and k-points of the search's rougher runs, and so leaves out what each gains by relaxing. The two oppose about the same shares of the near pairs of spins, so a list of orders by those shares may show them as one. An order that alternates from cell to cell is no altermagnet. For each of the 7 distinct ways to double the cell, the one that is most like this order was also run, with no atom moved from this order's own relaxed structure. The lowest of those, which alternates across the (100) planes, lies within 1 meV per Fe of it, which is too close to rank. The energy that is given for the best other order counts the lowest of the doubled cells too.", "The splittings leave out spin–orbit coupling, and are between each band and the same band of the other spin at its k-point. The largest splitting found in the top 1 eV of the filled states is 0.086 eV, between −0.88 and −0.79 eV from the valence top, at a point near k = (0.17, 0.17, 0.3). Bands are paired in order of energy, which understates a splitting where they cross. Here k is in the reciprocal axes of the conventional cell.", "The remaining notes are on the crystal's structure and ground state.", "The magnetic order is undecided, since the states that were compared may fill their orbitals differently.", "A distortion to a lower symmetry strains the crystal by up to 0.5% and shifts atoms by up to 0.04 Å, which is averaged out in the structure that is given.", "Without a U, the gap in r²SCAN of a compound with moments on an open d shell can be several times too narrow."]}, "run_times": {"this_property": ["Our DFT code, r²SCAN single point, 8 runs (spin-polarised): from 49 s to 2.2 min (both of those: 48 atoms, 32 k-points) on 16 vCPUs (AMD EPYC), summing to 12 min."]}}